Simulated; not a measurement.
{"formula": "BaAl(BO3)F2", "space_group": "P6_3/m", "property": "Seebeck coefficient against doping and temperature", "of": {"carriers": "holes"}, "method": {"name": "Boltzmann equation at a constant relaxation time, on HSE06's bands with spin–orbit coupling, as our own script fitted them to its levels and r²SCAN's", "program": "The DFT code and BoltzTraP2 26.3.1", "known_error": "In our only tests with gaps over 1 eV in r²SCAN, on three oxides and TiCoSb, whose gaps reach 2.2 eV, it fell short of all 14 measured coefficients, typically by a third. Our checks add no k-points between the lines that a note describes, so a value can occasionally be off by several times what they show, above all where many bands cross near an edge, as in a supercell."}, "notes": ["Each mass is that of one parabolic band with as many holes and the same conductivity or Seebeck coefficient.", "The values without an axis are for grains of all orientations side by side.", "While one sign of carrier conducts, the coefficient depends on how the relaxation time changes with energy, and not on its length. The second set of values has scattering in proportion to the density of states, which in doped crystals missed measurements by more, nearly always falling short, and sometimes had the wrong sign.", "Doping only moves the Fermi level in the static crystal's bands, which is crude at 10²¹ per cm³. Phonon drag and polarons are left out, and whether the crystal can be so doped or so heated isn't calculated.", "The remaining notes are on the crystal's structure and ground state.", "The gap in r²SCAN is typically 20 to 30% too narrow, by our tests."], "caution": "Some of these results are doubtful; see the notes after them.", "values": {"net_doping_per_cm3": [1e+18, 1e+19, 1e+20, 1e+21], "seebeck_coefficient_microvolt_per_K": {"300 K": [809, 610, 412, 212], "600 K": [854, 656, 457, 258], "900 K": [883, 684, 486, 287]}, "seebeck_coefficient_with_scattering_by_density_of_states_microvolt_per_K": {"300 K": [804, 606, 408, 208], "600 K": [844, 646, 447, 247], "900 K": [870, 672, 473, 274]}, "seebeck_coefficient_by_axis_microvolt_per_K": {"a": {"300 K": [806, 607, 408, 208], "600 K": [845, 647, 448, 248], "900 K": [870, 672, 473, 274]}, "c": {"300 K": [850, 652, 453, 253], "600 K": [923, 724, 526, 328], "900 K": [951, 752, 554, 355]}}, "conductivity_over_relaxation_time_1e18_per_ohm_m_s": {"300 K": [0.005, 0.05, 0.5, 4.9], "600 K": [0.0039, 0.039, 0.39, 3.8], "900 K": [0.0031, 0.031, 0.3, 3.0]}, "conductivity_over_relaxation_time_by_axis_1e18_per_ohm_m_s": {"a": {"300 K": [0.007, 0.07, 0.7, 6.8], "600 K": [0.0052, 0.052, 0.52, 5.0], "900 K": [0.0039, 0.039, 0.38, 3.7]}, "c": {"300 K": [0.0011, 0.011, 0.11, 1.2], "600 K": [0.0014, 0.014, 0.14, 1.4], "900 K": [0.0015, 0.015, 0.15, 1.5]}}, "fermi_level_below_the_valence_band_top_eV": {"300 K": [-0.19, -0.13, -0.07, -0.01], "600 K": [-0.43, -0.31, -0.19, -0.06], "900 K": [-0.68, -0.5, -0.32, -0.13]}, "conductivity_mass_in_electron_masses": {"300 K": [5.6, 5.6, 5.6, 5.8], "600 K": [7.2, 7.2, 7.2, 7.5], "900 K": [9.2, 9.2, 9.2, 9.5]}, "seebeck_mass_in_electron_masses": {"300 K": [12, 12, 11, 11], "600 K": [8.2, 8.2, 8.1, 7.8], "900 K": [6.8, 6.8, 6.8, 6.6]}, "highest_power_factor_over_relaxation_time_1e10_W_per_m_K2_s": {"300 K": 22, "600 K": 25, "900 K": 24}, "doping_at_that_power_factor_per_cm3": {"300 K": 1e+21, "600 K": 1e+21, "900 K": 1e+21}, "seebeck_coefficient_at_that_power_factor_microvolt_per_K": {"300 K": 212, "600 K": 258, "900 K": 287}, "gap_of_these_bands_eV": 8.3}, "structure": {"cell": {"a": 4.887, "c": 9.372}, "sites": [["Ba", "2b", 0, 0, 0], ["Al", "2c", "1/3", "2/3", 0.25], ["B", "2d", "2/3", "1/3", 0.25], ["O", "6h", 0.3829, 0.0555, 0.25], ["F", "4f", "1/3", "2/3", 0.0538]], "relaxed_in": "r²SCAN", "starting_structure": "a calculated one from the Materials Project"}, "ground_state": {"method": "r²SCAN", "program": "dft", "energy_above_hull_meV_per_atom": 0, "magnetic_order": "none"}, "notes_on_the_results": {"notes": ["The holes are so heavy that they may hop rather than move in bands, which the calculation assumes.", "The bands are r²SCAN's, corrected by a fit to HSE06's own levels at 38 k-points. Near the edges the fit misses a point that is left out of it by about 3 meV, on average.", "The bands have a gap of 8.30 eV, against a gap of 7.21 eV in r²SCAN with spin–orbit coupling.", "Within 0.3 eV of their top, the valence bands have maxima at H (2 valleys, shared by 2 bands), at Γ (one valley, 0.20 eV lower), at a point near k = (0.1, 0.32, 0) (6 valleys, 0.24 eV lower) and at Γ (one valley, 0.24 eV lower). Here k is in the reciprocal axes of the conventional cell. Valleys with a barrier of under 15 meV between them count as one. Where two bands cross, the interpolation can make the crossing look like a valley.", "The sums count the calculated bands' states within 1.2 eV of the band edges, with BoltzTraP2's limit on the Fermi function's argument (fd._FD_XMAX) set to 60. For the second set, our script finds the mean squared velocity at each energy in bins of 0.005 meV, on up to eight randomly shifted k-meshes.", "BoltzTraP2 interpolated the bands from 270 k-points that symmetry leaves distinct, and misses further points near the edges by about 2 meV. The crystal's lattice planes lie up to 9.4 Å apart, so each k-point near a band edge was put on a line of 16 across the zone, at right angles to those planes. As a check, the sums were repeated with lines of half as many, and with a Fourier series that is smoother from one line to the next, each time with other random shifts. That changes the given tables of Seebeck coefficients and conductivities by 4% or less, with a coefficient's size taken as at least 86 μV/K and at most 500.", "The highest power factor is sought among the dopings of 10¹⁷ to 10²¹ per cm³ that give the coefficient the carriers' own sign, and leave the Fermi level within 0.5 eV of the gap. At 300, 600 and 900 K it is still rising at one of those limits."]}, "run_times": {"this_property": ["r²SCAN+SOC single point with band energies, 5 runs (16 atoms, 75 k-points): from 7 s (bands at 3 k-points) to 29 s (bands at 92 k-points) on 16 vCPUs (AMD EPYC), summing to 76 s.", "Gaussian-process model of a hybrid's correction to the bands, 3 runs: 1 s each on 4 vCPUs (AMD EPYC), summing to 3 s.", "HSE06+SOC single point with band energies, 2 runs (16 atoms, 32 k-points, light settings): 79 s (bands at 18 k-points) and 96 s (bands at 12 k-points) on 16 vCPUs (AMD EPYC).", "r²SCAN+SOC single point with band energies, 2 runs (16 atoms, 75 k-points, bands at 94 k-points): 44 to 99 s each on 16 vCPUs (Intel Xeon).", "BoltzTraP2, band interpolation and Boltzmann transport, 3 runs (16 atoms, 14 bands): from 34 s (270 irreducible k-points) to 47 s (158 irreducible k-points) on 4 vCPUs (AMD EPYC), summing to 2.1 min.", "BoltzTraP2, band interpolation and search for valleys (16 atoms, 14 bands, 88 irreducible k-points): 3 s on 4 vCPUs (AMD EPYC).", "Together these used 1.9 vCPU-hours."]}}